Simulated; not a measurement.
{"material": "GaN/Al₀.₅₆₂₅Ga₀.₄₃₇₅N on GaN(0001)", "family": "junctions of wurtzite nitrides and oxides", "design": {"substrate": "GaN", "face": "0001", "first": "GaN", "second": "Al0.5625Ga0.4375N"}, "junction": "GaN/Al₀.₅₆₂₅Ga₀.₄₃₇₅N on GaN(0001)", "substrate": "GaN", "face": "0001", "method": "VASP. Each layer is strained to the substrate's lattice and relaxed in r²SCAN+rVV10. Its band edges are HSE06's, plus the shift that spin–orbit coupling gives the valence edge in r²SCAN. A superlattice of the two, relaxed in r²SCAN, lines them up. An alloy's conduction edge is the centre of its lowest unfolded valley.", "check_against_measurements": {"summary": "Against ten measured wurtzite junctions, all with GaN or ZnO as one side, changes in the barrier for holes were worse than predicting none. That comes from ScAlN on GaN, which missed a second-hand value (Jin et al., 2020, as quoted by Lonergan et al., 2026) by 0.79 eV. Our DFT code gives the same barrier within 0.01, and the cause is unchecked. Scandium was left out of these rules after that was seen. The other nine missed by 0.07 on average, where their measured barriers average only 0.11 and none is over 0.25, so they miss the bar too. Of four barriers for electrons, two came out at about half the measured value, and one at over twice it. Larger barriers are unchecked, and the gaps weren't scored.", "properties": {"barrier for electrons": {"bar": "missed, with only four measured junctions against the six needed, which were 0.18 eV off on barriers that average 0.33", "least_change_taken_as_resolved": "0.35 eV"}, "barrier for holes": {"bar": "missed, with an error in a change of 0.25 eV, or 0.09 without one junction with scandium, where predicting no change has 0.17 and the bar is half of that", "least_change_taken_as_resolved": "0.35 eV"}}, "failed": {"barrier for holes, counting one junction with scandium, which was then left out of the family": "an error in a change of 0.25 eV, against a bar of 0.09 and 0.17 for predicting no change"}}, "limits": "The atoms are at rest and the interfaces abrupt. Each layer is taken as coherent and uniform, whether or not it could be grown so. This method's gaps are mostly too small, by up to about 0.3 eV in cubic III–V compounds, 0.5 in cubic II–VI ones and 0.9 in ZnO, so it can close a narrow gap that is really open. On this polar face the layers' polarisation gives them fields. The barriers are the steps at the interfaces, without those. An alloy's small cell can split its top valence bands without any strain, which lifts its valence edge. The small cell also mixes the valleys, so the conduction edge can lie 0.3 eV above the cell's lowest level, and is then uncertain by about 0.1. The line-up is the mean over two cuts of the alloy's cell, of which the first is shown.", "definition": "A barrier is the step in energy that a carrier meets in passing from the first layer into the second, as the mean of the superlattice's two interfaces. For electrons it is the second layer's conduction edge less the first's, and for holes the first layer's valence edge less the second's.", "barriers_eV": {"HSE06": {"electrons": 0.648, "holes": 0.343}, "HSE06 with spin–orbit coupling": {"electrons": 0.648, "holes": 0.346}}, "alignment_as_calculated": "of type I, with both carriers in the first layer, though its smaller barrier is near enough to zero for the method's error to change the type", "fields_along_0001_in_the_superlattices_layers_MV_per_cm": [-2.7, 2.6], "first_layer": {"material": "GaN", "cell": "four atoms", "unstrained_a_by_Vegards_law_A": 3.182, "mean_strain_in_plane_percent": 0.0, "strain_along_growth_axis_percent": -0.0, "mean_tensile_stress_in_plane_GPa": 0.0, "mean_bond_lengths_A": {"Ga–N": 1.947}, "band_gap_eV": {"HSE06": 3.224, "HSE06 with spin–orbit coupling": 3.223}, "HSE06_valleys_above_conduction_edge_eV": {"Γ": [-0.0], "U": [2.18, 2.18, 2.18], "K": [3.11], "M": [3.15, 3.15, 3.15]}, "r2SCAN_splitting_of_top_two_valence_bands_eV": 0.004, "structure_before_relaxing": {"cell_A": [[3.182, 0.0, 0.0], [-1.591, 2.756, 0.0], [0.0, 0.0, 5.181]], "symbols": ["Ga", "N", "Ga", "N"], "positions_A": [[0.0, 1.837, 1.295], [0.0, 1.837, 3.238], [1.591, 0.919, 3.886], [1.591, 0.919, 0.648]]}, "structure_after_relaxing": {"cell_A": [[3.182, 0.0, 0.0], [-1.591, 2.756, 0.0], [0.0, 0.0, 5.181]], "symbols": ["Ga", "N", "Ga", "N"], "positions_A": [[0.0, 1.837, 1.291], [0.0, 1.837, 3.243], [1.591, 0.919, 3.881], [1.591, 0.919, 0.652]]}}, "second_layer": {"material": "Al0.5625Ga0.4375N", "cell": "one special quasirandom structure of 32 atoms", "unstrained_a_by_Vegards_law_A": 3.137, "mean_strain_in_plane_percent": 1.43, "strain_along_growth_axis_percent": -0.57, "mean_tensile_stress_in_plane_GPa": 6.7, "mean_bond_lengths_A": {"Al–N": 1.907, "Ga–N": 1.958}, "band_gap_eV": {"HSE06": 4.216, "HSE06 with spin–orbit coupling": 4.217}, "HSE06_valleys_above_conduction_edge_eV": {"Γ": [0.0], "U": [1.55, 1.55, 1.56], "K": [2.13], "M": [2.16, 2.17, 2.17]}, "r2SCAN_splitting_of_top_two_valence_bands_by_strain_and_the_cells_low_symmetry_eV": 0.149, "structure_before_relaxing": {"cell_A": [[6.364, 0.0, 0.0], [-3.182, 5.511, 0.0], [0.0, 0.0, 10.038]], "symbols": ["Al", "N", "Al", "N", "Ga", "N", "Al", "N", "Ga", "N", "Al", "N", "Al", "N", "Ga", "N", "Al", "N", "Ga", "N", "Al", "N", "Ga", "N", "Ga", "N", "Al", "N", "Al", "N", "Ga", "N"], "positions_A": [[0.0, 1.837, 1.255], [0.0, 1.837, 3.137], [1.591, 0.919, 3.764], [1.591, 0.919, 0.627], [0.0, 1.837, 6.274], [0.0, 1.837, 8.156], [1.591, 0.919, 8.783], [1.591, 0.919, 5.646], [-1.591, 4.593, 1.255], [-1.591, 4.593, 3.137], [0.0, 3.674, 3.764], [0.0, 3.674, 0.627], [-1.591, 4.593, 6.274], [-1.591, 4.593, 8.156], [0.0, 3.674, 8.783], [0.0, 3.674, 5.646], [3.182, 1.837, 1.255], [3.182, 1.837, 3.137], [4.773, 0.919, 3.764], [4.773, 0.919, 0.627], [3.182, 1.837, 6.274], [3.182, 1.837, 8.156], [4.773, 0.919, 8.783], [4.773, 0.919, 5.646], [1.591, 4.593, 1.255], [1.591, 4.593, 3.137], [3.182, 3.674, 3.764], [3.182, 3.674, 0.627], [1.591, 4.593, 6.274], [1.591, 4.593, 8.156], [3.182, 3.674, 8.783], [3.182, 3.674, 5.646]]}, "structure_after_relaxing": {"cell_A": [[6.364, 0.0, 0.0], [-3.182, 5.511, 0.0], [0.0, 0.0, 10.066]], "symbols": ["Al", "N", "Al", "N", "Ga", "N", "Al", "N", "Ga", "N", "Al", "N", "Al", "N", "Ga", "N", "Al", "N", "Ga", "N", "Al", "N", "Ga", "N", "Ga", "N", "Al", "N", "Al", "N", "Ga", "N"], "positions_A": [[0.008, 1.834, 1.248], [0.039, 1.856, 3.154], [1.594, 0.922, 3.758], [1.594, 0.955, 0.634], [0.009, 1.836, 6.264], [0.036, 1.815, 8.214], [1.596, 0.917, 8.791], [1.628, 0.901, 5.65], [-1.592, 4.598, 1.264], [-1.593, 4.593, 3.229], [-0.002, 3.669, 3.766], [-0.003, 3.639, 0.668], [-1.591, 4.597, 6.245], [-1.592, 4.638, 8.152], [-0.004, 3.68, 8.779], [-0.002, 3.709, 5.663], [3.175, 1.836, 1.251], [3.143, 1.86, 3.15], [4.77, 0.926, 3.756], [4.771, 0.957, 0.694], [3.175, 1.838, 6.261], [3.143, 1.815, 8.158], [4.765, 0.919, 8.789], [4.739, 0.904, 5.709], [1.593, 4.589, 1.264], [1.594, 4.55, 3.217], [3.184, 3.667, 3.775], [3.185, 3.636, 0.659], [1.592, 4.587, 6.244], [1.59, 4.594, 8.14], [3.184, 3.674, 8.77], [3.185, 3.669, 5.682]]}}, "superlattice_before_relaxing": {"cell_A": [[6.364, 0.0, 0.0], [-3.182, 5.511, 0.0], [0.0, 0.0, 30.642]], "symbols": ["Ga", "N", "Ga", "N", "Ga", "N", "Ga", "N", "Ga", "N", "Ga", "N", "Ga", "N", "Ga", "N", "Ga", "N", "Ga", "N", "Ga", "N", "Ga", "N", "Ga", "N", "Ga", "N", "Ga", "N", "Ga", "N", "Ga", "N", "Ga", "N", "Ga", "N", "Ga", "N", "Ga", "N", "Ga", "N", "Ga", "N", "Ga", "N", "Al", "N", "Al", "N", "Ga", "N", "Al", "N", "Ga", "N", "Al", "N", "Al", "N", "Ga", "N", "Al", "N", "Ga", "N", "Al", "N", "Ga", "N", "Ga", "N", "Al", "N", "Al", "N", "Ga", "N", "Al", "N", "Al", "N", "Ga", "N", "Al", "N", "Al", "N", "Ga", "N", "Ga", "N", "Al", "N"], "positions_A": [[0.0, 1.837, 1.291], [-0.0, 1.837, 3.243], [1.591, 0.919, 3.881], [1.591, 0.919, 0.652], [0.0, 1.837, 6.471], [-0.0, 1.837, 8.423], [1.591, 0.919, 9.062], [1.591, 0.919, 5.833], [0.0, 1.837, 11.652], [-0.0, 1.837, 13.604], [1.591, 0.919, 14.243], [1.591, 0.919, 11.014], [-1.591, 4.593, 1.291], [-1.591, 4.593, 3.243], [-0.0, 3.674, 3.881], [0.0, 3.674, 0.652], [-1.591, 4.593, 6.471], [-1.591, 4.593, 8.423], [-0.0, 3.674, 9.062], [0.0, 3.674, 5.833], [-1.591, 4.593, 11.652], [-1.591, 4.593, 13.604], [-0.0, 3.674, 14.243], [0.0, 3.674, 11.014], [3.182, 1.837, 1.291], [3.182, 1.837, 3.243], [4.773, 0.919, 3.881], [4.773, 0.919, 0.652], [3.182, 1.837, 6.471], [3.182, 1.837, 8.423], [4.773, 0.919, 9.062], [4.773, 0.919, 5.833], [3.182, 1.837, 11.652], [3.182, 1.837, 13.604], [4.773, 0.919, 14.243], [4.773, 0.919, 11.014], [1.591, 4.593, 1.291], [1.591, 4.593, 3.243], [3.182, 3.674, 3.881], [3.182, 3.674, 0.652], [1.591, 4.593, 6.471], [1.591, 4.593, 8.423], [3.182, 3.674, 9.062], [3.182, 3.674, 5.833], [1.591, 4.593, 11.652], [1.591, 4.593, 13.604], [3.182, 3.674, 14.243], [3.182, 3.674, 11.014], [0.008, 1.834, 16.79], [0.039, 1.856, 18.697], [1.594, 0.922, 19.3], [1.594, 0.955, 16.177], [0.009, 1.836, 21.807], [0.036, 1.815, 23.757], [1.596, 0.917, 24.334], [1.628, 0.901, 21.192], [-1.592, 4.598, 16.807], [-1.593, 4.593, 18.771], [-0.002, 3.669, 19.308], [-0.003, 3.639, 16.21], [-1.591, 4.597, 21.787], [-1.592, 4.638, 23.694], [-0.004, 3.68, 24.322], [-0.002, 3.709, 21.205], [3.175, 1.836, 16.793], [3.143, 1.86, 18.693], [4.77, 0.926, 19.299], [4.771, 0.957, 16.237], [3.175, 1.838, 21.803], [3.143, 1.815, 23.7], [4.765, 0.919, 24.332], [4.739, 0.904, 21.252], [1.593, 4.589, 16.806], [1.594, 4.55, 18.76], [3.184, 3.667, 19.318], [3.185, 3.636, 16.201], [1.592, 4.587, 21.787], [1.59, 4.594, 23.682], [3.184, 3.674, 24.312], [3.185, 3.669, 21.224], [0.008, 1.834, 26.857], [0.039, 1.856, 28.763], [1.594, 0.922, 29.366], [1.594, 0.955, 26.243], [-1.592, 4.598, 26.873], [-1.593, 4.593, 28.838], [-0.002, 3.669, 29.375], [-0.003, 3.639, 26.276], [3.175, 1.836, 26.86], [3.143, 1.86, 28.759], [4.77, 0.926, 29.365], [4.771, 0.957, 26.303], [1.593, 4.589, 26.873], [1.594, 4.55, 28.826], [3.184, 3.667, 29.384], [3.185, 3.636, 26.268]]}, "superlattice_after_relaxing": {"cell_A": [[6.364, 0.0, 0.0], [-3.182, 5.511, 0.0], [0.0, 0.0, 30.642]], "symbols": ["Ga", "N", "Ga", "N", "Ga", "N", "Ga", "N", "Ga", "N", "Ga", "N", "Ga", "N", "Ga", "N", "Ga", "N", "Ga", "N", "Ga", "N", "Ga", "N", "Ga", "N", "Ga", "N", "Ga", "N", "Ga", "N", "Ga", "N", "Ga", "N", "Ga", "N", "Ga", "N", "Ga", "N", "Ga", "N", "Ga", "N", "Ga", "N", "Al", "N", "Al", "N", "Ga", "N", "Al", "N", "Ga", "N", "Al", "N", "Al", "N", "Ga", "N", "Al", "N", "Ga", "N", "Al", "N", "Ga", "N", "Ga", "N", "Al", "N", "Al", "N", "Ga", "N", "Al", "N", "Al", "N", "Ga", "N", "Al", "N", "Al", "N", "Ga", "N", "Ga", "N", "Al", "N"], "positions_A": [[0.006, 1.839, 1.287], [0.003, 1.837, 3.244], [1.591, 0.916, 3.877], [1.591, 0.921, 0.625], [-0.0, 1.837, 6.466], [-0.0, 1.838, 8.425], [1.591, 0.919, 9.057], [1.591, 0.917, 5.835], [-0.0, 1.836, 11.65], [-0.001, 1.835, 13.607], [1.591, 0.922, 14.25], [1.591, 0.919, 11.015], [-1.591, 4.592, 1.271], [-1.591, 4.592, 3.234], [-0.001, 3.674, 3.874], [-0.001, 3.669, 0.628], [-1.591, 4.592, 6.469], [-1.591, 4.592, 8.428], [0.0, 3.674, 9.06], [-0.0, 3.674, 5.833], [-1.591, 4.595, 11.652], [-1.591, 4.597, 13.612], [-0.001, 3.672, 14.24], [0.0, 3.675, 11.02], [3.176, 1.839, 1.287], [3.18, 1.837, 3.244], [4.773, 0.917, 3.87], [4.773, 0.921, 0.678], [3.183, 1.837, 6.466], [3.182, 1.838, 8.425], [4.773, 0.918, 9.057], [4.773, 0.918, 5.831], [3.182, 1.836, 11.65], [3.183, 1.834, 13.606], [4.773, 0.923, 14.253], [4.773, 0.919, 11.016], [1.591, 4.584, 1.279], [1.591, 4.589, 3.238], [3.183, 3.674, 3.874], [3.183, 3.669, 0.629], [1.591, 4.592, 6.467], [1.591, 4.592, 8.426], [3.182, 3.674, 9.06], [3.183, 3.674, 5.833], [1.591, 4.595, 11.654], [1.591, 4.597, 13.615], [3.183, 3.672, 14.237], [3.182, 3.675, 11.021], [0.003, 1.837, 16.803], [0.036, 1.859, 18.701], [1.594, 0.923, 19.3], [1.59, 0.958, 16.216], [0.01, 1.836, 21.813], [0.036, 1.816, 23.757], [1.597, 0.918, 24.337], [1.629, 0.902, 21.189], [-1.592, 4.591, 16.808], [-1.593, 4.591, 18.769], [-0.002, 3.671, 19.317], [-0.002, 3.633, 16.195], [-1.591, 4.599, 21.793], [-1.592, 4.639, 23.693], [-0.004, 3.681, 24.326], [-0.001, 3.711, 21.207], [3.179, 1.838, 16.798], [3.146, 1.862, 18.692], [4.769, 0.926, 19.308], [4.773, 0.959, 16.225], [3.174, 1.838, 21.808], [3.143, 1.816, 23.699], [4.765, 0.92, 24.34], [4.738, 0.904, 21.254], [1.592, 4.588, 16.802], [1.593, 4.55, 18.754], [3.184, 3.668, 19.323], [3.184, 3.634, 16.191], [1.592, 4.588, 21.796], [1.591, 4.595, 23.684], [3.184, 3.673, 24.317], [3.184, 3.67, 21.224], [0.009, 1.834, 26.861], [0.04, 1.856, 28.759], [1.591, 0.924, 29.374], [1.594, 0.957, 26.24], [-1.592, 4.6, 26.877], [-1.591, 4.595, 28.837], [-0.001, 3.667, 29.378], [-0.003, 3.638, 26.275], [3.174, 1.835, 26.867], [3.143, 1.857, 28.762], [4.774, 0.926, 29.372], [4.771, 0.959, 26.304], [1.592, 4.59, 26.876], [1.592, 4.551, 28.823], [3.183, 3.667, 29.38], [3.185, 3.635, 26.268]]}, "run_times": ["r²SCAN+rVV10 relaxation of a strained layer in VASP, 2 runs (4 to 32 atoms): 84 to 1,131 s each on 16 vCPUs (AMD EPYC, Intel Xeon).", "r²SCAN and HSE06 levels of a strained layer in VASP, 2 runs (4 to 32 atoms): 319 to 1,163 s each on 16 vCPUs (AMD EPYC, Intel Xeon).", "r²SCAN levels of a strained layer, without and with spin–orbit coupling, in VASP, 2 runs (4 to 32 atoms): 88 to 733 s each on 16 vCPUs (AMD EPYC).", "r²SCAN relaxation of the superlattice in VASP, 2 runs (96 atoms): 935 to 1,265 s each on 60 vCPUs (AMD EPYC, Intel Xeon)."]}